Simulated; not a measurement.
{"formula": "BaMg2Bi2", "space_group": "P-3m1", "property": "point defect", "of": {"defect": "Bi vacancy"}, "method": {"name": "HSE06 supercell at one k-point, with the atoms held where r²SCAN+rVV10 left them after a search in PBEsol, and corrected for its size", "program": "VASP 6.6.1, with our DFT code for the band gap and the permittivities, and pydefect 0.10.1 for the correction", "known_error": "Seven anion vacancies' levels were 0.5 eV from measured ones on average."}, "notes": ["Charges from +3 to +1 were calculated, in a supercell of 50 atoms whose images lie 11.8 Å apart. There, at one mean-value k-point, away from Γ, VASP relaxed seven defect structures with PBEsol, and then, with r²SCAN+rVV10, the best at each charge that the defect held. A relaxation stops, often at its first step in the second functional, once it is predicted to gain under 4 meV more in the first or 8 meV in the second, and that gain is counted. One that runs out of steps may have up to 50 meV left. The size correction (after Kumagai and Oba) uses a static permittivity of 15.5 to 17.2 by axis.", "A shallow level's depth isn't the hybrid's own, since the model takes its mass and permittivity from the study in r²SCAN.", "The remaining notes are on the crystal's structure and ground state.", "The ground state's two gaps alone don't show whether spin–orbit coupling has inverted the bands.", "Without spin–orbit coupling, the gap in r²SCAN+rVV10 of a compound of Pb, Bi or Po can be far wider than the real one, as it is in PbTe and Bi₂Te₃.", "With spin–orbit coupling a gap in r²SCAN+rVV10 is usually too narrow, unless the bands are inverted, so it needn't be nearer the real one than the gap without."], "caution": "Some of these results are doubtful; see the notes after them.", "structure": {"cell": {"a": 4.864, "c": 8.247}, "sites": [["Ba", "1a", 0, 0, 0], ["Mg", "2d", "1/3", "2/3", 0.3778], ["Bi", "2d", "1/3", "2/3", 0.7357]], "relaxed_in": "r²SCAN+rVV10", "starting_structure": "a measured one from the Crystallography Open Database"}, "values": {"host_band_gap_eV": 1.12, "stable_charges": [1, 0], "further_charges_may_be_stable": true, "transition_levels": [{"charges": "+1/0", "above_valence_band_eV": 1.12, "below_conduction_band_eV": 0.0, "kind": "shallow donor"}]}, "ground_state": {"method": "r²SCAN+rVV10", "program": "our DFT code", "energy_above_hull_meV_per_atom": 0, "magnetic_order": "none"}, "notes_on_the_results": {"notes": ["VASP then ran HSE06 on three of the defect's structures and on the perfect cell, with the atoms held. Those are the states that were stable in r²SCAN or might become so, and the hybrid hasn't tested any other charge. The valence-band top is the perfect cell's highest level, moved by r²SCAN's step from its k-point to the true top, and the gap of 1.1 eV is HSE06's by our DFT code. These values leave out spin–orbit coupling, which narrows the ground state's gap by 0.59 eV.", "As the Fermi level rises through the gap, the defect's charge goes from +1 to 0. (+1/0) is shallow: no supercell had that charge, and a hydrogen-like model with a calculated band mass of 0.1 free-electron masses binds it by under 0.01 eV. No negative state was found to be stable in the gap.", "Counting from the valence-band top, the study from r²SCAN+rVV10's energies, in the same gap, has (+1/0) shallow, under 0.01 eV from the conduction-band bottom by a hydrogen-like model.", "At a charge of +1, its 4 nearest Mg (at first 2.96 Å away) move about 0.05 Å inwards, and its 3 nearest Ba (at first 3.56 Å away) move about 0.1 Å outwards.", "No run was made at a charge of 0, so a deeper state there isn't ruled out. No run was made at a negative charge, since the search stops where PBEsol shows no level of the defect's own for more electrons, so such a state isn't ruled out."]}, "run_times": {"this_property": ["Our DFT code, r²SCAN single point, 2 runs (5 atoms): 4 s (75 k-points) and 6 s (288 k-points) on 4 vCPUs (AMD EPYC).", "Our DFT code, r²SCAN single point with band energies, 4 runs (5 atoms): from 5 s (75 k-points, bands at 12 k-points) to 8 s (75 k-points, bands at 68 k-points) on 4 vCPUs (AMD EPYC), summing to 26 s.", "Our DFT code, HSE06 single point with band energies (5 atoms, 144 k-points, bands at 2 k-points): 38 s on 16 vCPUs (AMD EPYC).", "Our DFT code, r²SCAN DFPT Γ-point phonons, permittivity and Born charges with their ground state (5 atoms, 196 k-points, 847-point k-mesh for the density and further k-points of its own for the field's response): 57 s on 16 vCPUs (AMD EPYC).", "pydefect, finite-size charge corrections, 13 runs: 2 to 3 s each on 4 vCPUs, summing to 29 s.", "Its runs, timed or not, include those on the perfect crystal, and the semilocal search for the defect's structures."]}}